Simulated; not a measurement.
{"formula": "CoRhSb2", "space_group": "P-3m1", "property": "band gap", "method": {"name": "HSE06, without phonons or spin–orbit coupling", "program": "dft", "known_error": "In our tests HSE06 closed several narrow gaps, of up to 0.3 eV, and an optical one of 0.75 eV. A zero can also be false where the real crystal has a lower symmetry."}, "notes": ["The run keeps the crystal's symmetry, so it could miss a gap that needs orbitals or charges to order.", "An atomic sphere holds only a third to three quarters of a 4d or 5d ion's spin.", "The remaining notes are on the crystal's structure and ground state.", "r²SCAN puts the magnetic metals Cr, Fe and Co too low in energy beside many of their compounds, so one that has been made can seem unstable, most of all where that element is among its competing phases."], "caution": "Some of these results are doubtful; see the notes after them.", "structure": {"cell": {"a": 3.915, "c": 5.392}, "sites": [["Co", "1a", 0, 0, 0], ["Rh", "1b", 0, 0, 0.5], ["Sb", "2d", "1/3", "2/3", 0.2333]], "relaxed_in": "r²SCAN", "starting_structure": "a calculated one from the Open Quantum Materials Database"}, "values": {"band_gap_eV": 0.0, "sizes_of_the_largest_moments_within_atomic_spheres_μB": {"Co": 1.65, "Rh": 0.12}}, "ground_state": {"method": "r²SCAN", "program": "dft", "energy_above_hull_meV_per_atom": 113, "band_gap_eV": 0.0, "band_gap_with_spin_orbit_eV": 0.0, "magnetic_order": "antiferromagnetic"}, "notes_on_the_results": {"notes": ["The moments change markedly in HSE06: one on Co is 1.65 μB, against 0.60 μB in r²SCAN.", "In a metal a hybrid usually overstates the moments of d electrons, so the larger moment needn't be the right one.", "The remaining notes are on the crystal's structure and ground state.", "Only some starts reach its moments, and DFT often gives such a metal moments that the real one lacks, so this one's may not be real."]}, "run_times": {"this_property": ["HSE06 single point with band energies (8 atoms, 96 k-points, bands at 11 k-points, spin-polarised): 60 s on 16 vCPUs (AMD EPYC).", "HSE06 single point (8 atoms, 96 k-points, spin-polarised): 27 s on 16 vCPUs (AMD EPYC).", "Together these used 23 vCPU-minutes."]}}